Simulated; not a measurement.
{"formula": "YNi8In3", "space_group": "R3m", "property": "Bader charges", "method": {"name": "r²SCAN, with Bader's analysis of the density", "program": "our DFT code", "known_error": "In our tests on over 100 crystals, our DFT code's and VASP's mean charges of an element differed by 0.01 e in the median, and by about 0.3 e at most, in perchlorates, where our DFT code's match a calculation with all the electrons."}, "notes": ["Sites are numbered by element in the order of the structure's list, and are given only where an element's atoms differ by 0.05 e or more.", "A Bader charge is not an oxidation state: in a salt it's usually smaller, and in an alloy it also counts how the atoms share the space.", "Our own script averages the atoms' charges, and gives any maximum of the density on a bond between two like atoms of a non-metal or metalloid to those atoms.", "Electrons between the atoms, as in an electride, count as an atom's unless the density has a maximum there."], "values": {"mean_charges_e": {"Y": 1.59, "Ni": -0.37, "In": 0.45}, "charges_of_unlike_sites_e": {"Ni1": -0.28, "Ni2": -0.45, "Ni3": -0.34, "Ni4": -0.39, "In1": 0.33, "In2": 0.56, "In3": 0.46}, "mean_basin_volumes_Å3": {"Y": 13.5, "Ni": 13.0, "In": 16.5}}, "structure": {"cell": {"a": 4.895, "c": 24.179}, "sites": [["Y", "3a", 0, 0, 0], ["Ni", "3a", 0, 0, 0.1882], ["Ni", "3a", 0, 0, 0.6886], ["Ni", "9b", 0.165, 0.835, 0.7728], ["Ni", "9b", 0.1668, 0.8332, 0.27], ["In", "3a", 0, 0, 0.3799], ["In", "3a", 0, 0, 0.5023], ["In", "3a", 0, 0, 0.8741]], "relaxed_in": "r²SCAN", "starting_structure": "a calculated one from the Alexandria database"}, "ground_state": {"method": "r²SCAN", "program": "our DFT code", "energy_above_hull_meV_per_atom": 66, "magnetic_order": "none"}, "run_times": {"this_property": ["Our DFT code, r²SCAN single point with Bader charges (12 atoms, 512 k-points, spin-polarised): 4.0 min on 16 vCPUs (AMD EPYC)."]}}